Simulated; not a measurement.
{"formula": "BaFeIrO6", "space_group": "P312", "property": "relaxed structure and formation energy", "method": {"name": "r²SCAN+U (U = 2.5 eV on Fe)", "program": "our DFT code", "known_error": "On oxides and halides with a U in our tests, it missed measured formation enthalpies by 0.03 eV per atom and volumes by 1% on average. Its competing phases and elements may have used any of our builds. Put on one zero, their energies agreed within 0.13 meV per atom in nine of ten, but about one magnetic run in fifty ended in another state."}, "notes": ["A learned potential took the relaxation's first steps, and DFT finished it. No distortion of lower symmetry was looked for, except any that an order of spins or orbitals brings, so the crystal may be unstable against one.", "The values with spin–orbit coupling rest on a further run, with no atom moved and the spins started along c. All the others leave it out. In our tests on six compounds, our DFT code and VASP differed by 0.01 eV per atom on average in the coupling's effect on the formation energy.", "The hull is built from a list of measured and predicted phases of these elements, in the same method. Most of those were relaxed by a learned potential and then loosely by DFT, which in a few left the potential's cell as it was.", "The energies of the metals with a U, and of O₂, F₂ and Cl₂, each have a shift that is fitted to measured formation enthalpies.", "The formation energy is relative to bcc Ba, Fe's fitted energy, fcc Ir and O₂'s fitted energy.", "Our list of phases has no other structure of this formula, so none was compared.", "The magnetic orders were compared without spin–orbit coupling, which is strong on Ir, and can change which is lowest.", "r²SCAN+U can choose the wrong magnetic order, or give one to a crystal that really has none."], "caution": "Some of these results are doubtful; see the notes after them.", "structure": {"cell": {"a": 5.245, "c": 5.638}, "sites": [["Ba", "1a", 0, 0, 0], ["Fe", "1d", "1/3", "2/3", 0.5], ["Ir", "1f", "2/3", "1/3", 0.5], ["O", "6l", 0.4005, 0.0134, 0.6927]], "relaxed_in": "r²SCAN+U (U = 2.5 eV on Fe)", "before_relaxation": {"source": "a calculated one from the Alexandria database", "space_group": "P312", "cell": {"a": 5.305, "c": 5.732}, "sites": [["Ba", "1a", 0, 0, 0], ["Fe", "1d", "1/3", "2/3", 0.5], ["Ir", "1f", "2/3", "1/3", 0.5], ["O", "6l", 0.3951, 0.0135, 0.6907]]}}, "values": {"formation_energy_eV_per_atom": -1.572, "energy_above_hull_meV_per_atom": 63, "band_gap_eV": 0.0, "states_at_fermi_level_per_eV_per_atom": 0.14, "unenhanced_sommerfeld_coefficient_mJ_per_K2_per_mol_of_atoms": 0.32, "density_g_per_cm3": 5.95, "volume_Å3_per_atom": 14.92, "magnetic_order": "antiferromagnetic", "kind_of_order_is_decided_in_this_method": false, "net_moment_μB_per_formula_unit": 0.0, "formation_energy_with_spin_orbit_eV_per_atom": -1.583, "band_gap_with_spin_orbit_eV": 0.0, "states_at_fermi_level_with_spin_orbit_per_eV_per_atom": 0.16, "dimensions_of_bonding": 3, "is_polar": false, "nearest_neighbours_Å": {"Ir–O": 1.9, "Fe–O": 1.99, "Ba–O": 2.7}, "neighbours": {"Ba": "6 O at 2.70 Å [BaO₆ octahedron, angles 83 to 99°; 6 more O at 3.62 Å]", "Fe": "6 O at 1.99 Å [FeO₆ octahedron, angles 76 to 101°]", "Ir": "6 O at 1.90 Å [IrO₆ octahedron, angles 80 to 101°]", "O": "1 Ir at 1.90 Å, 1 Fe at 1.99 Å (Ir–O–Fe 102°) and 1 Ba at 2.70 Å"}, "shortest_distances_of_other_pairs_Å": {"Fe–Ir": 3.03}, "lowest_mixture_of_other_formulas": [{"formula": "Ba4Ir6O19", "space_group": "I23", "share_of_atoms": 0.322, "formation_energy_eV_per_atom": -1.671, "structure_is_by_analogy": true}, {"formula": "Ba3Ir2O9", "space_group": "R-3c", "share_of_atoms": 0.311, "formation_energy_eV_per_atom": -2.007, "structure_is_from": "Alexandria"}, {"formula": "Fe2O3", "space_group": "R-3c", "share_of_atoms": 0.278, "formation_energy_eV_per_atom": -1.703, "structure_is_from": "the Materials Project"}, {"formula": "O2", "share_of_atoms": 0.089}], "energy_above_that_mixture_meV_per_atom": 63}, "notes_on_the_results": {"notes": ["The states at the Fermi level are averaged over about 0.1 eV. Its bands overlap so little that this average may be what gives it most of them, so they and the Sommerfeld coefficient are only rough.", "Through its 6 O, Ba shares corners with 6 Fe and 6 Ir. Through its 6 O, Fe shares edges with 3 Ir, and corners with 6 Ba. Through its 6 O, Ir shares edges with 3 Fe, and corners with 6 Ba.", "The magnetic order is undecided, since the lowest states are too close to rank with confidence.", "A distortion to a lower symmetry strains the crystal by up to 2.0% and shifts atoms by up to 0.07 Å, which is averaged out in the structure that is given. Before that averaging, Fe has 6 O (2 at 1.96, 2 at 1.97 and 2 at 2.05 Å); Ir has 6 O (2 at 1.86 and 4 at 1.92 Å).", "Occupations of the d shells' natural orbitals, out of 1 for each spin, with U = 2.5 eV on Fe: Fe, majority 0.99 × 3, 0.98, 0.96 and minority 0.29, 0.25, 0.13, 0.12, 0.08.", "The electrons with a U may settle in several states, and this is the lowest that a search found in this cell.", "Any gap is under 0.05 eV, as the valence and conduction bands touch or nearly do. They are at most 0.02 eV apart.", "With spin–orbit coupling any gap is at most 0.04 eV.", "The crystal comes out as a metal with its U, which suits insulators: a U favours moments, and an order of charges or orbitals that would open a gap can be missed."]}, "run_times": {"relaxation_and_ground_state": ["The learned potential PET-OMat, first guess at the structure, which DFT may not use (9 atoms): 10 s on 4 vCPUs (AMD EPYC).", "Our DFT code, r²SCAN+U single point, 21 runs: from 12 s (9 atoms, 81 k-points, spin-polarised) to 37 s (9 atoms, 240 k-points, spin-polarised, light settings) on 4 vCPUs (AMD EPYC), summing to 7.3 min.", "Our DFT code, r²SCAN+U single point, 15 runs (spin-polarised): from 9 s (18 atoms, 147 k-points, light settings) to 38 s (18 atoms, 384 k-points) on 16 vCPUs (AMD EPYC), summing to 4.1 min.", "Our DFT code, r²SCAN+U search for the lowest filling of the orbitals, 3 runs (spin-polarised, light settings): from 18 s (18 atoms, 12 k-points) to 51 s (9 atoms, 3×3×3 k-mesh) on 4 vCPUs (AMD EPYC), summing to 1.7 min.", "Our DFT code, r²SCAN+U relaxation, 9 runs: from 13 s (9 atoms, 7×7×7 k-mesh, 7 steps) to 87 s (9 atoms, 300 k-points, spin-polarised, 9 steps) on 16 vCPUs (AMD EPYC), summing to 5.6 min.", "Our DFT code, r²SCAN+U single point with band energies, 2 runs (18 atoms, 384 k-points, spin-polarised): 1.8 min (bands at 241 k-points) and 2.2 min (bands at 19 k-points) on 16 vCPUs.", "Our DFT code, r²SCAN+U single point with density of states (18 atoms, 75 k-points, 600-point k-mesh for the density of states, spin-polarised): 73 s on 16 vCPUs (AMD EPYC).", "Our DFT code, r²SCAN+U+SOC single point with density of states (18 atoms, 75 k-points, 600-point k-mesh for the density of states): 10 min on 16 vCPUs (AMD EPYC).", "Our DFT code, r²SCAN+U+SOC single point with band energies (18 atoms, 75 k-points, bands at 11 k-points): 2.5 min on 16 vCPUs (AMD EPYC).", "Together these used 8.0 vCPU-hours."]}}